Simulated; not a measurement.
{"formula": "BiMoS", "space_group": "C2/m", "property": "Bader charges", "method": {"name": "r²SCAN+rVV10, with Bader's analysis of the density", "program": "our DFT code", "known_error": "In our tests on over 100 crystals, our DFT code's and VASP's mean charges of an element differed by 0.01 e in the median, and by about 0.3 e at most, in perchlorates, where our DFT code's match a calculation with all the electrons."}, "notes": ["A Bader charge is not an oxidation state: in a salt it's usually smaller, and in an alloy it also counts how the atoms share the space.", "Our own script averages the atoms' charges, and gives any maximum of the density on a bond between two like atoms of a non-metal or metalloid to those atoms.", "Electrons between the atoms, as in an electride, count as an atom's unless the density has a maximum there.", "The values leave out spin–orbit coupling."], "values": {"mean_charges_e": {"Bi": -0.08, "Mo": 0.83, "S": -0.76}, "mean_basin_volumes_Å3": {"Bi": 29.5, "Mo": 14.8, "S": 21.5}}, "structure": {"cell": {"a": 13.022, "b": 3.24, "c": 6.702, "beta": 111.49}, "sites": [["Bi", "4i", 0.1248, 0, 0.4748], ["Mo", "4i", 0.2382, 0, 0.1528], ["S", "4i", 0.3906, 0, 0.042]], "relaxed_in": "r²SCAN+rVV10", "starting_structure": "a calculated one from the Alexandria database"}, "ground_state": {"method": "r²SCAN+rVV10", "program": "our DFT code", "energy_above_hull_meV_per_atom": 56, "magnetic_order": "none"}, "run_times": {"this_property": ["Our DFT code, r²SCAN+rVV10 single point with Bader charges (6 atoms, 756 k-points): 13 s on 16 vCPUs (Intel Xeon)."]}}